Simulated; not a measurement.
{"formula": "Mg4TeSe2S", "space_group": "P-4m2", "property": "point defect", "of": {"defect": "Te vacancy"}, "method": {"name": "DD-RSH-CAM supercell at one k-point, with the atoms held where r²SCAN+rVV10 left them after a search in PBEsol, and corrected for its size", "program": "VASP 6.6.1, with our DFT code for the band gap and the permittivities, and pydefect 0.10.1 for the correction", "known_error": "Seven anion vacancies' levels were 0.2 eV from measured ones on average."}, "notes": ["Charges from +2 to −2 were calculated, in a supercell of 48 atoms whose images lie 9.5 Å apart. There, at one mean-value k-point, away from Γ, VASP relaxed 13 defect structures with PBEsol, and then, with r²SCAN+rVV10, the best at each charge that the defect held. A relaxation stops, often at its first step in the second functional, once it is predicted to gain under 4 meV more in the first or 8 meV in the second, and that gain is counted. One that runs out of steps may have up to 50 meV left. The size correction (after Kumagai and Oba) uses a static permittivity of 6.8 to 6.9 by axis.", "The remaining notes are on the crystal's structure and ground state.", "The gap in r²SCAN+rVV10 is typically 20 to 30% too narrow, by our tests."], "caution": "Some of these results are doubtful; see the notes after them.", "values": {"host_band_gap_eV": 3.64, "stable_charges": [2, 0, -1, -2], "further_charges_may_be_stable": true, "transition_levels": [{"charges": "+2/0", "above_valence_band_eV": 1.83, "below_conduction_band_eV": 1.81}, {"charges": "0/-1", "above_valence_band_eV": 2.95, "below_conduction_band_eV": 0.69}, {"charges": "-1/-2", "above_valence_band_eV": 3.62, "below_conduction_band_eV": 0.01}]}, "structure": {"cell": {"a": 4.259, "c": 11.794}, "sites": [["Mg", "2g", 0, 0.5, 0.1467], ["Mg", "2g", 0, 0.5, 0.6077], ["Te", "1a", 0, 0, 0], ["Se", "2f", 0.5, 0.5, 0.2702], ["S", "1d", 0, 0, 0.5]], "relaxed_in": "r²SCAN+rVV10", "starting_structure": "a calculated one, made by putting other elements into a structure from the Materials Project or the Crystallography Open Database and relaxing it with the learned potential PET-OMat"}, "ground_state": {"method": "r²SCAN+rVV10", "program": "our DFT code", "energy_above_hull_meV_per_atom": 48, "magnetic_order": "none"}, "notes_on_the_results": {"notes": ["VASP then ran DD-RSH-CAM on five of the defect's structures and on the perfect cell, with the atoms held. Those are the states that were stable in r²SCAN or might become so, and the hybrid hasn't tested any other charge. The valence-band top is the perfect cell's highest level, moved by r²SCAN's step from its k-point to the true top, and the gap of 3.6 eV is DD-RSH-CAM's by our DFT code. These values leave out spin–orbit coupling, which narrows the ground state's gap by 0.05 eV. DD-RSH-CAM's share of exact exchange falls from 100% at short range to 23% at long range, which is the inverse of the crystal's electronic permittivity, and is half way between at 0.4 Å.", "As the Fermi level rises through the gap, the defect's charge goes from +2 to 0, then −1, then −2. (+2/0) lies 1.83 eV above the valence-band top and 1.81 eV below the conduction-band bottom. It takes more than one electron at once, but there the charge +1 lies 0.06 eV higher, so near that a negative U isn't shown. (0/−1) lies 2.95 eV above the valence-band top and 0.69 eV below the conduction-band bottom. (−1/−2) lies 3.62 eV above the valence-band top and 0.01 eV below the conduction-band bottom.", "Counting from the valence-band top, the study from r²SCAN+rVV10's energies, in HSE06's gap of 2.9 eV, has (+2/+1) at 1.20 eV; (+1/0) at 1.20 eV; (0/−1) at 2.45 eV. That puts (+2/+1) 1.67 eV, (+1/0) 1.66 eV and (0/−1) 0.42 eV below HSE06's conduction-band bottom.", "At a charge of +2, its 4 nearest Mg (at first 2.74 Å away) move about 0.55 Å outwards. At a charge of 0, its 4 nearest Mg (at first 2.74 Å away) move about 0.45 Å inwards. At a charge of −1, with one unpaired electron and 56% of the atoms' spin on four Mg, its 4 nearest Mg (at first 2.74 Å away) move about 0.55 Å inwards. At a charge of −2, its 4 nearest Mg (at first 2.74 Å away) move about 0.5 Å inwards.", "That near the conduction-band bottom, and at so high a charge, (−1/−2) may not lie in the gap at all, given the error of the correction for the cell's size."]}, "run_times": {"this_property": ["Our DFT code, r²SCAN DFPT permittivity and Born charges with their ground state (8 atoms, 100 k-points, further k-points of its own for the field's response): 27 s on 16 vCPUs (AMD EPYC).", "Our DFT code, RPA@r²SCAN dielectric matrix at one q-point with its ground state (8 atoms, 4 k-points, 893 empty bands, 150 eV screening cutoff): 17 s on 16 vCPUs (Intel Xeon).", "Our DFT code, DD-RSH-CAM single point (8 atoms, 50 k-points): 39 s on 16 vCPUs (Intel Xeon).", "Our DFT code, DD-RSH-CAM's screened stand-in single point with band energies (8 atoms, 50 k-points, bands at 3 k-points): 67 s on 16 vCPUs (Intel Xeon).", "Our DFT code, r²SCAN single point, 2 runs (8 atoms): 8 s (50 k-points) and 14 s (196 k-points) on 4 vCPUs (AMD EPYC).", "Our DFT code, r²SCAN single point with band energies, 2 runs (8 atoms, 50 k-points): 8 s (bands at 11 k-points) and 14 s (bands at 41 k-points) on 4 vCPUs (AMD EPYC).", "Our DFT code, HSE06 single point with band energies (8 atoms, 50 k-points, bands at 3 k-points): 52 s on 16 vCPUs (AMD EPYC).", "Our DFT code, r²SCAN single point with band energies (8 atoms, 147 k-points, bands at 4 k-points): 11 s on 4 vCPUs (AMD EPYC).", "Our DFT code, r²SCAN DFPT Γ-point phonons, permittivity and Born charges with their ground state (8 atoms, 100 k-points, further k-points of its own for the field's response): 35 s on 16 vCPUs (AMD EPYC).", "pydefect, finite-size charge corrections, 18 runs: 1 to 4 s each on 4 vCPUs, summing to 41 s.", "Its runs, timed or not, include those on the perfect crystal, and the semilocal search for the defect's structures."]}}